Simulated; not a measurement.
{"material": "amorphous SiO₂/largely crystalline HfO₂ with an oxide layer of 75% Pr and 25% Gd", "family": "dipole layers between amorphous silica and largely crystalline hafnia", "design": {"dopant": "Pr", "codopant": "Gd", "share": 25}, "added_cations_1e14_per_cm2": {"Gd": 1.81, "Pr": 5.44}, "method": "Learned potentials made this structure. NEP89 quenched the two films, and PET-MAD relaxed them, and then, with every mass set to 25 u, melted the middle of the stack at 5000 K, held it at 3200 K for 4.5 ps, cooled it to 1400 K in 9 ps and then to 100 K, and relaxed it. r²SCAN in VASP at 420 eV (PAW, Γ point, dipole correction) then relaxed it for up to 12 steps, towards 0.12 eV/Å. Atoms tagged 0 stayed where the potentials put them, and those tagged 2 moved as one body. A threshold shift is the vacuum step of a blank, which is the same stack with a layer of HfO₂, less this stack's. The learned potential is poor for open 4f shells, so it melted Y in place of Gd, and only the DFT relaxation tells the two apart. There Gd is trivalent, with its 4f electrons held in the core, so their levels are left out of the gap. The learned potential is poor for open 4f shells, so it melted La in place of Pr, and only the DFT relaxation tells the two apart. There Pr is trivalent, with its 4f electrons held in the core, so their levels are left out of the gap. Our DFT code has no PAW file of Eu, Gd or Yb with 4f in the core, so VASP calculated these cells. The undoped ones are our DFT code's.", "check_against_measurements": "This method missed its check: for six elements, differences between mean shifts were 0.32 V off, where 0.25 was allowed and predicting no change gives 0.44. That supports a large change's direction, and not its size. The other quantities are unchecked. Measured with Gd alone, in other stacks: about −0.35 V from a cap of unknown dose, though +0.11 V without the gate's silicon overlayer (Caraveo-Frescas et al., Applied Physics Letters, 2012). No measured shift was compared for Pr.", "limits": "There is no silicon channel, gate metal or fixed charge, and the layer was put at the interface by hand. The potentials have no explicit long-range electrostatics. PET-MAD's energies favour large dipoles more than r²SCAN's do, so it probably exaggerates differences between layers. The slab's free faces can set its gap. The melt's height is fixed by an assumed volume for each oxide, which the added thickness mostly repeats.", "note": "This is one small glass. Its step scatters from glass to glass by 0.6 to 1.2 V, depending on the layer, so only the mean of many is a prediction. A state's shares are of its weight inside VASP's PAW spheres, and another division would give other shares.", "caution": "Some of these results are doubtful; see the notes after them.", "zero_of_the_shifts": "The blank only adds HfO₂ to HfO₂, which should shift nothing, yet its vacuum step lies 0.26 ± 0.05 V from that of the stack with no layer, for an unknown cause. So the zero of these shifts is unsure by about that much, and those from the blank were mostly more negative than the measured ones.", "threshold_shift_of_all_cells_V": {"mean": -0.551, "standard_error": 0.065, "cells": 128, "mean_from_the_stack_with_no_layer": -0.287}, "r2SCAN": {"vacuum_step_hafnia_less_silica_eV": -0.755, "slab_gap_eV": 4.056, "highest_filled_state_shares": {"O": 0.94, "Si": 0.0, "Hf": 0.06, "Pr": 0.0, "Gd": 0.0}, "lowest_empty_state_shares": {"O": 0.14, "Si": 0.0, "Hf": 0.76, "Pr": 0.09, "Gd": 0.0}, "threshold_shift_V": -0.659, "largest_force_left_eV_per_angstrom": 0.818, "dopants": {"Gd": {"effective_coordination_number": 5.47, "oxygen_bond_angstrom": 2.296, "share_of_its_oxygens_on_Si": 0.67, "share_of_its_oxygens_on_Hf": 0.58}, "Pr": {"effective_coordination_number": 5.49, "oxygen_bond_angstrom": 2.438, "share_of_its_oxygens_on_Si": 0.52, "share_of_its_oxygens_on_Hf": 0.67}}, "Si_O_Si_bridges": 37, "oxygens_on_one_Si": 22, "O_O_bonds": 0}, "structure_from_the_learned_potentials": {"cell_angstrom": [10.5, 10.5, 29.0], "elements": "O O O O O Si Si O Si Si Si O Si Si O O O Si O Si Si O O Si Si Si O O O O O Si O O O O O O O O Si O O O Si O O O O O O O O Si O O O Si Si O Si Si Si O Si O Si O O O O O Hf O O O Hf O Hf O O O O O O O Hf O O O Hf Hf O O O O Hf O O O O O O Hf Hf O Hf O Hf O O Hf O O Hf Hf O O Hf O Hf O Hf O Hf O Hf O O Hf O Hf O O Hf O O O O O O O Hf Hf Pr Pr O Pr Gd O O Pr O O O O O O Pr Pr Gd O O O", "tags": "10101100000011110010110100110001001100111010000101011100101101001011011021122222121211221221222121211111111222211122211221121112221212122121121111111111111111111111", "positions_angstrom": [[1.662, 9.785, 11.332], [6.463, 9.793, 5.115], [8.119, 6.157, 12.142], [7.145, 3.904, 5.496], [7.81, 10.43, 17.514], [9.245, 0.872, 8.838], [5.062, 9.721, 5.953], [4.737, 3.018, 6.039], [2.286, 0.317, 6.032], [1.471, 7.931, 7.301], [6.609, 5.971, 8.388], [3.157, 4.156, 7.769], [2.566, 6.364, 11.33], [0.547, 7.736, 13.273], [1.385, 8.237, 8.921], [7.209, 3.67, 11.311], [5.326, 6.929, 8.013], [5.747, 4.28, 6.23], [7.092, 8.819, 15.366], [3.699, 2.698, 7.228], [2.271, 9.056, 10.015], [0.273, 1.444, 13.613], [3.79, 0.089, 5.396], [7.822, 4.312, 16.425], [8.681, 3.822, 6.064], [6.807, 9.943, 8.382], [9.568, 10.231, 9.889], [2.446, 7.029, 16.415], [4.597, 8.189, 5.843], [6.177, 4.528, 7.781], [0.676, 4.201, 8.408], [3.549, 1.372, 9.667], [8.748, 3.639, 7.683], [8.982, 10.395, 5.176], [3.173, 7.815, 10.758], [6.83, 5.984, 9.977], [1.889, 9.407, 6.744], [8.011, 6.479, 7.667], [9.643, 2.272, 9.641], [7.579, 0.926, 8.665], [2.158, 4.08, 9.072], [4.516, 2.015, 8.447], [8.734, 5.48, 15.792], [9.978, 0.842, 7.392], [9.97, 1.032, 5.776], [5.452, 10.163, 7.492], [8.366, 7.775, 5.353], [2.398, 2.59, 9.772], [2.732, 6.909, 7.049], [3.021, 10.341, 9.283], [0.962, 0.732, 5.168], [3.492, 5.572, 12.411], [4.334, 1.167, 11.072], [5.643, 8.406, 14.658], [9.45, 2.54, 5.416], [2.49, 1.681, 6.906], [2.085, 3.461, 13.401], [7.912, 9.303, 5.694], [3.437, 4.392, 13.557], [6.567, 9.385, 9.85], [9.066, 6.73, 6.408], [7.85, 5.098, 10.987], [4.341, 6.862, 6.704], [4.889, 5.607, 5.799], [1.454, 2.241, 14.381], [9.337, 5.275, 5.726], [9.704, 3.778, 8.971], [9.836, 9.284, 15.602], [0.046, 7.358, 6.738], [2.353, 5.316, 10.099], [9.203, 4.841, 10.062], [7.828, 9.237, 7.328], [9.628, 9.387, 22.345], [9.418, 5.784, 20.155], [7.656, 2.978, 15.473], [0.241, 0.637, 22.066], [6.96, 7.637, 23.436], [5.808, 2.387, 23.875], [4.369, 2.385, 22.356], [3.0, 9.379, 23.818], [4.352, 9.299, 15.17], [0.556, 5.888, 23.881], [0.907, 2.992, 15.718], [5.809, 5.89, 23.875], [4.505, 5.759, 20.274], [9.384, 2.48, 20.152], [6.96, 4.138, 23.441], [2.999, 5.882, 23.829], [9.807, 9.709, 20.163], [0.242, 4.135, 22.069], [9.625, 2.387, 22.348], [3.462, 7.495, 19.735], [2.963, 0.636, 21.87], [5.489, 4.135, 22.06], [3.0, 2.378, 23.834], [3.288, 5.001, 15.066], [9.627, 5.887, 22.344], [4.144, 2.451, 16.595], [0.556, 2.384, 23.885], [2.174, 10.158, 16.988], [4.312, 2.451, 20.199], [1.675, 2.682, 19.318], [1.676, 8.252, 19.166], [5.295, 0.711, 19.757], [3.903, 0.54, 16.241], [6.208, 4.655, 16.62], [10.393, 3.002, 18.496], [5.49, 7.633, 22.05], [4.371, 5.883, 22.355], [2.966, 7.623, 21.87], [8.247, 2.391, 23.813], [4.259, 6.152, 16.608], [4.756, 7.607, 18.054], [6.798, 9.718, 19.741], [1.708, 7.632, 23.455], [1.707, 4.132, 23.461], [8.216, 4.137, 21.856], [4.078, 9.444, 20.231], [1.254, 8.657, 16.069], [8.216, 0.641, 21.856], [6.957, 0.638, 23.439], [7.737, 7.446, 17.68], [6.482, 8.941, 17.95], [8.247, 9.388, 23.806], [5.53, 3.003, 15.348], [5.634, 8.708, 13.056], [8.798, 7.52, 16.031], [2.964, 4.125, 21.877], [0.557, 9.385, 23.882], [4.373, 9.384, 22.347], [8.48, 3.822, 17.843], [1.709, 0.633, 23.457], [0.096, 6.874, 14.589], [0.244, 7.638, 22.061], [3.072, 4.138, 19.662], [5.809, 9.387, 23.869], [8.248, 5.891, 23.808], [3.645, 4.806, 17.916], [8.218, 7.635, 21.854], [5.778, 1.052, 15.093], [6.874, 1.907, 19.55], [5.487, 0.637, 22.054], [8.507, 0.553, 19.412], [0.338, 6.557, 19.064], [3.51, 10.032, 12.918], [6.714, 1.559, 11.072], [4.792, 3.513, 13.566], [8.254, 0.58, 15.28], [10.183, 0.167, 11.955], [10.455, 7.416, 17.209], [4.983, 0.036, 17.895], [7.559, 8.309, 11.683], [1.209, 6.77, 12.129], [0.56, 4.888, 17.906], [1.992, 5.87, 19.938], [1.691, 8.733, 13.983], [8.001, 0.321, 12.473], [9.827, 8.596, 12.65], [7.239, 4.254, 19.817], [1.43, 0.047, 19.568], [1.066, 5.216, 15.83], [2.71, 1.137, 14.539], [5.425, 6.895, 15.118], [10.134, 1.074, 18.127]]}, "structure_after_r2SCAN": {"cell_angstrom": [10.5, 10.5, 29.0], "elements": "O O O O O Si Si O Si Si Si O Si Si O O O Si O Si Si O O Si Si Si O O O O O Si O O O O O O O O Si O O O Si O O O O O O O O Si O O O Si Si O Si Si Si O Si O Si O O O O O Hf O O O Hf O Hf O O O O O O O Hf O O O Hf Hf O O O O Hf O O O O O O Hf Hf O Hf O Hf O O Hf O O Hf Hf O O Hf O Hf O Hf O Hf O Hf O O Hf O Hf O O Hf O O O O O O O Hf Hf Pr Pr O Pr Gd O O Pr O O O O O O Pr Pr Gd O O O", "tags": "10101100000011110010110100110001001100111010000101011100101101001011011021122222121211221221222121211111111222211122211221121112221212122121121111111111111111111111", "positions_angstrom": [[1.801, 9.888, 11.243], [6.463, 9.793, 5.115], [8.315, 6.4, 12.018], [7.145, 3.904, 5.496], [7.989, 10.378, 17.06], [9.192, 0.857, 8.818], [5.062, 9.721, 5.953], [4.737, 3.018, 6.039], [2.286, 0.317, 6.032], [1.471, 7.931, 7.301], [6.609, 5.971, 8.388], [3.157, 4.156, 7.769], [2.646, 6.485, 11.135], [0.757, 7.942, 13.048], [1.382, 8.259, 8.916], [7.44, 3.828, 11.541], [5.326, 6.929, 8.013], [5.747, 4.28, 6.23], [7.585, 8.754, 14.568], [3.699, 2.698, 7.228], [2.331, 9.116, 9.911], [0.293, 1.528, 13.642], [3.79, 0.089, 5.396], [8.067, 4.237, 15.896], [8.681, 3.822, 6.064], [6.807, 9.943, 8.382], [9.544, 10.182, 9.838], [2.772, 6.956, 15.913], [4.597, 8.189, 5.843], [6.177, 4.528, 7.781], [0.676, 4.201, 8.408], [3.576, 1.377, 9.638], [8.748, 3.639, 7.683], [8.982, 10.395, 5.176], [3.321, 7.914, 10.595], [6.845, 5.912, 9.967], [1.889, 9.407, 6.744], [8.011, 6.479, 7.667], [9.71, 2.238, 9.628], [7.556, 0.928, 8.678], [2.16, 4.085, 9.05], [4.516, 2.015, 8.447], [9.005, 5.396, 15.304], [9.978, 0.842, 7.392], [9.97, 1.032, 5.776], [5.452, 10.163, 7.492], [8.366, 7.775, 5.353], [2.418, 2.609, 9.805], [2.732, 6.909, 7.049], [3.027, 10.393, 9.144], [0.962, 0.732, 5.168], [3.484, 5.661, 12.28], [4.342, 1.115, 11.033], [6.025, 8.38, 14.197], [9.45, 2.54, 5.416], [2.49, 1.681, 6.906], [2.109, 3.568, 13.389], [7.912, 9.303, 5.694], [3.568, 4.357, 13.224], [6.604, 9.249, 9.777], [9.066, 6.73, 6.408], [7.967, 5.236, 11.001], [4.341, 6.862, 6.704], [4.889, 5.607, 5.799], [1.588, 2.229, 14.317], [9.337, 5.275, 5.726], [9.712, 3.765, 8.964], [10.186, 9.22, 15.459], [0.046, 7.358, 6.738], [2.413, 5.375, 9.987], [9.259, 4.852, 10.039], [7.828, 9.237, 7.328], [9.831, 9.396, 21.82], [9.563, 5.781, 19.642], [7.746, 2.952, 14.909], [0.444, 0.646, 21.541], [7.162, 7.646, 22.911], [6.011, 2.396, 23.35], [4.571, 2.394, 21.831], [3.203, 9.388, 23.293], [4.872, 9.32, 14.897], [0.759, 5.897, 23.356], [1.112, 2.927, 15.72], [6.011, 5.9, 23.35], [4.665, 5.787, 19.781], [9.651, 2.45, 19.596], [7.163, 4.147, 22.916], [3.202, 5.891, 23.304], [10.049, 9.679, 19.678], [0.444, 4.145, 21.544], [9.828, 2.397, 21.823], [3.647, 7.484, 19.235], [3.166, 0.645, 21.345], [5.691, 4.144, 21.534], [3.202, 2.387, 23.309], [3.88, 4.781, 14.767], [9.83, 5.897, 21.819], [4.56, 2.38, 16.315], [0.759, 2.394, 23.36], [2.558, 10.21, 16.658], [4.527, 2.467, 19.695], [1.93, 2.563, 18.844], [1.879, 8.235, 18.429], [5.543, 0.75, 19.272], [4.217, 0.521, 15.829], [6.493, 4.668, 16.228], [10.726, 2.871, 17.864], [5.692, 7.643, 21.525], [4.574, 5.892, 21.83], [3.169, 7.632, 21.345], [8.45, 2.4, 23.288], [4.625, 6.149, 16.216], [5.02, 7.584, 17.657], [7.032, 9.728, 19.347], [1.911, 7.642, 22.93], [1.909, 4.141, 22.936], [8.419, 4.146, 21.331], [4.246, 9.44, 19.708], [1.566, 8.611, 15.978], [8.419, 0.65, 21.331], [7.16, 0.647, 22.914], [7.956, 7.474, 17.091], [6.716, 8.919, 17.597], [8.45, 9.397, 23.281], [5.618, 3.128, 14.91], [5.788, 8.707, 12.634], [9.074, 7.47, 15.477], [3.166, 4.134, 21.352], [0.76, 9.394, 23.357], [4.576, 9.393, 21.822], [8.798, 3.645, 17.238], [1.911, 0.642, 22.932], [0.278, 6.886, 14.184], [0.447, 7.647, 21.536], [3.231, 4.131, 19.17], [6.011, 9.396, 23.344], [8.451, 5.9, 23.283], [3.87, 4.83, 17.479], [8.421, 7.644, 21.328], [5.783, 1.225, 14.245], [7.121, 1.882, 19.028], [5.689, 0.646, 21.529], [8.755, 0.536, 18.933], [0.534, 6.522, 18.623], [3.744, 9.943, 12.682], [6.532, 1.836, 11.749], [4.848, 3.422, 12.973], [8.71, 0.531, 14.912], [10.373, 0.495, 11.695], [10.724, 7.132, 16.718], [5.297, -0.007, 17.449], [7.891, 8.584, 11.495], [1.288, 7.009, 11.811], [0.858, 4.816, 17.608], [2.194, 5.916, 19.495], [1.974, 8.752, 13.841], [8.254, 0.48, 12.434], [10.083, 8.924, 12.553], [7.626, 4.169, 19.226], [1.696, 0.088, 19.157], [1.261, 5.274, 15.502], [2.856, 1.173, 14.281], [5.793, 6.896, 14.735], [10.372, 0.938, 17.62]]}, "notes_on_the_results": {"known_limit": "Where our DFT code holds a lanthanide's 4f shell in the core, it uses pslibrary's PAW files with an added f projector. That projector was set by agreement with VASP, so a repeat in VASP isn't wholly independent. "}, "run_times": ["melt and quench of 2 cells with the learned potential PET-MAD, 64 runs (164 atoms): 1,934 to 5,823 s each on 4 vCPUs (AMD EPYC, Intel Xeon).", "r²SCAN relaxation in VASP, 128 runs (164 atoms): 898 to 4,539 s each on 16 vCPUs (AMD EPYC, Intel Xeon).", "HSE06 single point in VASP, 4 runs (164 atoms): 1,324 to 2,390 s each on 16 vCPUs (AMD EPYC, Intel Xeon)."]}